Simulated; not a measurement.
{"material": "amorphous Sb₁₀Ge₇Se₈₃", "nominal_atomic_percent": {"Ge": 7.0, "Sb": 10.0, "Se": 83.0}, "how_its_cells_were_made": "A learned potential (a NEP) cooled 6 melts of about 100 atoms (starting temperature 1200 K) at 0.7 K/ps, under 0.3 GPa, and another, PET-MAD, annealed them. VASP, in r²SCAN+rVV10 without spin, then relaxed each glass's atoms and volume at 0 K. The melts were cooled under a load, which was chosen to bring six trial glasses near their measured densities. So fast a quench leaves more disorder than a real glass has, and the composition may really crystallise or unmix.", "cell": "Number 2 of 6. One cell's values scatter about the glass's.", "atoms_in_the_cell": {"Ge": 7, "Sb": 10, "Se": 83}, "structure": {"method": "A learned potential's quench, last relaxed in r²SCAN+rVV10 by our DFT code.", "cubic_cell_side_angstrom": 14.639, "positions_angstrom": {"Ge": [[11.18, 9.49, 12.03], [10.35, 11.36, 9.05], [8.63, 4.56, 14.44], [0.23, 1.48, 13.08], [11.08, 14.02, 1.05], [11.7, 2.7, 14.12], [2.96, 6.61, 4.54]], "Sb": [[2.94, 10.58, 3.92], [10.24, 7.75, 7.56], [12.34, 4.02, 7.34], [4.92, 1.94, 4.36], [8.08, 12.5, 0.97], [8.83, 8.42, 2.56], [5.3, 4.38, 1.38], [9.28, 10.87, 5.38], [4.79, 13.94, 1.05], [13.07, 12.33, 13.24]], "Se": [[14.53, 13.57, 4.98], [11.56, 7.23, 11.34], [10.83, 9.69, 3.69], [12.22, 3.1, 4.87], [8.59, 9.82, 9.56], [3.04, 11.08, 8.23], [11.43, 1.89, 8.59], [9.33, 6.01, 9.24], [6.84, 3.02, 14.46], [10.14, 3.84, 12.77], [10.45, 6.22, 5.45], [8.87, 9.98, 11.92], [6.48, 6.88, 0.92], [12.59, 1.28, 12.44], [4.44, 9.3, 5.93], [1.28, 13.58, 10.7], [12.71, 0.25, 7.58], [2.71, 4.53, 3.41], [7.08, 13.48, 11.47], [0.03, 10.21, 12.9], [5.22, 7.31, 4.95], [13.72, 7.41, 10.33], [8.29, 9.96, 0.52], [9.68, 13.59, 9.44], [9.76, 4.93, 1.89], [10.38, 1.71, 5.16], [2.71, 13.27, 7.48], [2.25, 13.7, 1.82], [12.81, 6.7, 5.51], [5.82, 12.77, 4.88], [1.13, 10.32, 9.33], [13.45, 4.2, 0.07], [7.61, 4.8, 8.07], [4.68, 7.0, 8.64], [0.36, 2.5, 0.58], [2.26, 13.42, 5.12], [6.54, 3.98, 9.93], [2.86, 5.72, 7.91], [6.86, 0.15, 4.25], [8.36, 13.88, 7.51], [4.03, 1.09, 13.91], [0.08, 5.41, 10.95], [0.99, 13.81, 13.07], [9.75, 13.21, 2.85], [8.09, 8.86, 6.6], [3.55, 5.39, 12.55], [1.54, 2.47, 11.33], [0.68, 10.02, 5.39], [3.6, 2.05, 1.42], [11.91, 10.06, 14.18], [13.63, 6.3, 3.41], [1.58, 7.05, 6.42], [11.32, 14.27, 5.7], [11.36, 11.05, 6.92], [7.99, 1.0, 12.02], [5.27, 3.04, 6.68], [1.08, 7.95, 1.18], [3.83, 1.68, 7.93], [3.02, 8.17, 2.6], [1.03, 2.23, 6.0], [1.95, 10.68, 11.59], [10.59, 7.02, 1.25], [4.54, 7.51, 12.35], [0.5, 1.0, 9.83], [1.28, 5.68, 13.02], [5.43, 11.53, 2.84], [10.88, 1.72, 1.47], [3.65, 8.29, 10.35], [13.74, 8.41, 2.23], [12.26, 10.85, 10.37], [7.74, 6.58, 13.61], [6.56, 3.8, 3.61], [4.76, 11.9, 13.98], [1.8, 11.44, 1.57], [6.14, 13.25, 8.0], [4.8, 13.23, 12.04], [8.19, 2.19, 10.07], [9.84, 13.34, 13.8], [0.66, 3.52, 4.1], [5.22, 0.38, 9.29], [13.97, 11.39, 4.14], [0.28, 3.62, 7.73], [13.29, 13.18, 1.1]]}}, "density": {"method": "The volume that VASP's r²SCAN+rVV10 gave after the learned potential's quench.", "known_error": "It was about 4% under the measured density in 32 chalcogenide glasses and films.", "g_per_cm3": 4.38}, "thermal_conductivity": {"method": "Calculated by the harmonic theory of Allen and Feldman, in r²SCAN+rVV10 without spin, by our plane-wave PAW DFT code. That relaxed the cell's atoms again at its volume, to 0.003 eV/Å, and found its force constants by perturbation theory, at 300 eV and Γ. They were interpolated to 4×4×4 wavevectors. The long-ranged forces of the Born charges are left out in this cell, where the filled and empty levels at that k-point, which may be a defect's, lie within 0.5 eV, and the levels there are smeared by 0.05 eV. A mode's diffusivity sums its couplings to the others by the heat flux, and we gave that sum's delta function a Gaussian's standard deviation of 0.35 meV, which is four spacings of the lower half of the modes. The modes have Bose–Einstein statistics, and the structure is frozen at every temperature. Anharmonicity, the long free paths of sound waves, any electrons' heat and a film's interfaces are left out.", "known_error": "It usually reads low, and it failed its check on changes. For about 35 chalcogenide glasses and films at room temperature, it gave a median of about 0.75 of the measured value, and 0.6 to 1.15 for eight in ten. Most bulk selenides read about 0.7, as did Ge₂Sb₂Te₅, the best-measured film, while one laboratory's films and two Te-rich glasses mostly read high. It followed the changes among bulk Ge–Ga–Se glasses, but among like tellurides it did worse than assuming none. Other temperatures are unchecked, and many such glasses soften or crystallise below 600 K.", "cautions": ["Some of these results are doubtful; see the notes after them."], "at_300_k_w_per_m_k": 0.135, "along_x_y_and_z_at_300_k_w_per_m_k": [0.124, 0.159, 0.122], "by_temperature_w_per_m_k": {"100 K": 0.127, "150 K": 0.132, "200 K": 0.134, "250 K": 0.135, "300 K": 0.135, "400 K": 0.136, "500 K": 0.136, "600 K": 0.136}, "notes_on_the_results": {"cautions": ["In this cell, some interpolated modes away from Γ are imaginary, and are left out."]}}, "run_times": ["r²SCAN+rVV10 relaxation, perturbation theory and Allen–Feldman sums in our DFT code (100 atoms): 1,339 s on 16 vCPUs (AMD EPYC)."]}